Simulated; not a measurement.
{"formula": "PbCuAsS3", "space_group": "Pmn2_1", "property": "the electronic and static permittivities, Born charges and optical vibrations at Γ", "method": {"name": "the dielectric response, starting from the crystal as relaxed in RPBE", "program": "our DFT code", "run_in": "RPBE", "as_run": ["Our DFT code calculated the response to a field and the vibrations at Γ by perturbation theory in RPBE, for the relaxed crystal."], "by_quantity": ["birefringence: RPBE, of the electrons alone, at long wavelengths; in size", "refractive index: RPBE, of the electrons alone, at long wavelengths"], "in_general": "Perturbation theory gives the electronic permittivity and, except in most magnets, the Born charges. Where it can't take the ground state's functional, another stands in. Harmonic vibrations give the ions' part. Against measurements, r²SCAN's electronic permittivity was typically 5% off (HSE06's 2%), at worst 31% high or 66% low, and the top frequency 3%. Across 120 crystals, r²SCAN's static permittivity was typically 4% off below 20, and 21% above. Our DFT code gives the electrons' response and force constants. A repeat uses VASP. Our own scripts take slopes where runs give only forces or Berry phases, impose symmetry and sum rules, find the modes, and apply Gonze and Lee's formulas."}, "notes": ["Our DFT code calculated the response to a field and the vibrations at Γ by perturbation theory in RPBE, for the relaxed crystal."], "caution": "Some of these results are doubtful; see the notes after them.", "values": {"electronic_permittivity": 8.16, "static_permittivity": 17.2, "refractive_index": 2.856, "birefringence": 0.118, "lowest_optical_vibration_at_Γ_in_cm⁻¹": 30, "highest_vibration_at_Γ_without_the_longitudinal_shift_in_cm⁻¹": 352, "highest_vibration_at_Γ_with_the_longitudinal_shift_in_cm⁻¹": 352}, "structure": {"cell": {"a": 7.764, "b": 8.475, "c": 9.39}, "sites": [["Pb", "2a", 0, 0.0272, 0], ["Pb", "2a", 0, 0.4213, 0.3165], ["Cu", "4b", 0.2359, 0.2259, 0.7253], ["As", "2a", 0, -0.0024, 0.4627], ["As", "2a", 0, 0.5658, 0.8807], ["S", "2a", 0, 0.2402, 0.5754], ["S", "2a", 0, 0.7094, 0.0962], ["S", "4b", 0.2234, 0.0365, 0.3041], ["S", "4b", 0.2247, 0.3944, 0.9247]], "relaxed_in": "RPBE", "starting_structure": "a measured one from the Crystallography Open Database"}, "notes_on_the_results": {"notes": ["Electronic permittivity ε∞, with the ions held: 8.48 along a, 8.19 along b and 7.80 along c, with a mean of 8.16. Well below the gap and above the vibrations, the mean gives a refractive index of 2.856, and the birefringence is 0.118. In RPBE, whose gaps are usually too narrow, the least direct gap is only 0.90 eV, and spin–orbit coupling is left out, so the index and the figures that follow from it may be far off.", "Born charges in e, as means over directions, with their range over an element's sites: Pb +3.01 to +3.64, Cu +0.54, As +1.76 to +1.86, S −2.13 to −1.52.", "Static permittivity, with the ions free and the cell held: 18.8 along a, 17.3 along b and 15.6 along c, with a mean of 17.2. Of the 9.05 that the ions add to the mean, 2.04 comes from the vibration at 121 cm⁻¹ (kinetic energy 89% S) and 1.06 from that at 51 cm⁻¹ (41% Pb, 26% Cu, 18% S and 15% As). The lowest vibration that adds 0.1 or more is at 30 cm⁻¹ (66% Pb, 17% S and 14% As), and adds 0.50. The polar vibrations' mean frequency, weighted by what each adds and taken over inverse squares, is 66 cm⁻¹.", "Optical vibrations at Γ, without the longitudinal shift, run from 30 to 352 cm⁻¹, and number 69. The lowest one's kinetic energy is 66% Pb, 17% S and 14% As, and the highest one's 73% S and 27% As. With the field that a long polar wave brings, the highest frequency in any direction is 352 cm⁻¹."], "on_the_method": {"caveats": ["In RPBE, whose gaps are usually too narrow, the least direct gap is only 0.90 eV, and spin–orbit coupling is left out, so the index and the figures that follow from it may be far off."]}}, "run_times": {"this_calculation": ["Our DFT code, RPBE DFPT Γ-point phonons, permittivity and Born charges with their ground state (24 atoms, 54 k-points, 360-point k-mesh for the field's response in a reduced basis): 28 min on 32 vCPUs (Intel Xeon)."]}}